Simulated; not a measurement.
{"formula": "Ni7GaSi2", "space_group": "I4/mmm", "property": "Bader charges", "method": {"name": "r²SCAN, with Bader's analysis of the density", "program": "our DFT code", "known_error": "In our tests on over 100 crystals, our DFT code's and VASP's mean charges of an element differed by 0.01 e in the median, and by about 0.3 e at most, in perchlorates, where our DFT code's match a calculation with all the electrons."}, "notes": ["Sites are numbered by element in the order of the structure's list, and are given only where an element's atoms differ by 0.05 e or more.", "A Bader charge is not an oxidation state: in a salt it's usually smaller, and in an alloy it also counts how the atoms share the space.", "Our own script averages the atoms' charges, and gives any maximum of the density on a bond between two like atoms of a non-metal or metalloid to those atoms.", "Electrons between the atoms, as in an electride, count as an atom's unless the density has a maximum there."], "values": {"mean_charges_e": {"Ni": -0.24, "Ga": 0.41, "Si": 0.63}, "charges_of_unlike_sites_e": {"Ni1": -0.09, "Ni2": -0.26, "Ni3": -0.27}, "mean_basin_volumes_Å3": {"Ni": 12.0, "Ga": 11.5, "Si": 10.5}}, "structure": {"cell": {"a": 3.664, "c": 17.409}, "sites": [["Ni", "2a", 0, 0, 0], ["Ni", "4d", 0, 0.5, 0.25], ["Ni", "8g", 0, 0.5, 0.0973], ["Ga", "2b", 0, 0, 0.5], ["Si", "4e", 0, 0, 0.1717]], "relaxed_in": "r²SCAN", "starting_structure": "a calculated one from the Alexandria database"}, "ground_state": {"method": "r²SCAN", "program": "our DFT code", "energy_above_hull_meV_per_atom": 86, "magnetic_order": "none"}, "run_times": {"this_property": ["Our DFT code, r²SCAN single point with Bader charges (10 atoms, 800 k-points): 43 s on 4 vCPUs (AMD EPYC)."]}}